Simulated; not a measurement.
{"material": "amorphous SiO₂/largely crystalline HfO₂ with an oxide layer of 75% V and 25% Be", "family": "dipole layers between amorphous silica and largely crystalline hafnia", "design": {"dopant": "Be", "codopant": "V", "share": 75}, "added_cations_1e14_per_cm2": {"Be": 1.81, "V": 5.44}, "method": "Learned potentials made this structure. NEP89 quenched the two films, and PET-MAD relaxed them, and then, with every mass set to 25 u, melted the middle of the stack at 5000 K, held it at 3200 K for 4.5 ps, cooled it to 1400 K in 9 ps and then to 100 K, and relaxed it. r²SCAN at 500 eV (PAW, Γ point, dipole correction) then relaxed it for up to 12 steps, towards 0.12 eV/Å. Atoms tagged 0 stayed where the potentials put them, and those tagged 2 moved as one body. The undoped stacks' and crystalline oxides' values were calculated beforehand in the DFT code, with the same PAW files. A threshold shift is the vacuum step of a blank, which is the same stack with a layer of HfO₂, less this stack's.", "check_against_measurements": "This method missed its check: for six elements, differences between mean shifts were 0.32 V off, where 0.25 was allowed and predicting no change gives 0.44. That supports a large change's direction, and not its size. The other quantities are unchecked. No measured shift was compared for Be. No measured shift was compared for V.", "limits": "There is no silicon channel, gate metal or fixed charge, and the layer was put at the interface by hand. The potentials have no explicit long-range electrostatics. PET-MAD's energies favour large dipoles more than r²SCAN's do, so it probably exaggerates differences between layers. The slab's free faces can set its gap. The melt's height is fixed by an assumed volume for each oxide, which the added thickness mostly repeats.", "note": "This is one small glass. Its step scatters from glass to glass by 0.6 to 1.2 V, depending on the layer, so only the mean of many is a prediction. A state's shares are as the DFT code divides it among the atoms, and another division would give other shares.", "zero_of_the_shifts": "The blank only adds HfO₂ to HfO₂, which should shift nothing, yet its vacuum step lies 0.26 ± 0.05 V from that of the stack with no layer, for an unknown cause. So the zero of these shifts is unsure by about that much, and those from the blank were mostly more negative than the measured ones.", "threshold_shift_of_all_cells_V": {"mean": 0.0, "standard_error": 0.072, "cells": 127, "mean_from_the_stack_with_no_layer": 0.265}, "r2SCAN": {"vacuum_step_hafnia_less_silica_eV": -2.213, "slab_gap_eV": 2.612, "highest_filled_state_shares": {"O": 0.95, "Si": 0.03, "Hf": 0.0, "Be": 0.01, "V": 0.0}, "lowest_empty_state_shares": {"O": 0.28, "Si": 0.01, "Hf": 0.05, "Be": 0.0, "V": 0.66}, "threshold_shift_V": 0.629, "largest_force_left_eV_per_angstrom": 0.076, "dopants": {"Be": {"effective_coordination_number": 3.26, "oxygen_bond_angstrom": 1.581, "share_of_its_oxygens_on_Si": 0.4, "share_of_its_oxygens_on_Hf": 0.0}, "V": {"effective_coordination_number": 3.94, "oxygen_bond_angstrom": 1.709, "share_of_its_oxygens_on_Si": 0.12, "share_of_its_oxygens_on_Hf": 0.75}}, "Si_O_Si_bridges": 43, "oxygens_on_one_Si": 10, "O_O_bonds": 0}, "structure_from_the_learned_potentials": {"cell_angstrom": [10.5, 10.5, 29.0], "elements": "O O Si O O O O Si O O O Si O O O Si O Si Si O O O O O O O Si O Si Si O O O Si O O Si O Si O Si O O O O Si O O Si O Si O O O O Si O O Si O O Si Si O O Si Si O Si Si O O O Hf O Hf O Hf Hf Hf Hf Hf O O O O O Hf O O O O O O O Hf O Hf O Hf O Hf O O Hf O Hf O Hf O O O Hf O O O O Hf O O O O O Hf O Hf Hf O O O Hf O Hf O O O O Hf O Hf O O O O Be O O O O O O V Be O O V O O O V V O O V O O O V O", "tags": "0111011001111001111101001101100101010000011001100000110001111011000011011112221212222212111212112221222111221211112221221212112112111111222221211111111111111111111111111", "positions_angstrom": [[8.967, 6.445, 8.052], [5.672, 3.2, 19.1], [0.77, 3.524, 13.011], [4.989, 6.642, 9.701], [9.405, 0.626, 7.938], [7.929, 5.68, 12.18], [9.072, 4.772, 10.053], [9.169, 3.607, 6.183], [5.308, 5.463, 5.225], [4.683, 4.769, 14.505], [10.491, 2.131, 16.73], [7.476, 7.193, 11.722], [3.333, 7.753, 11.413], [7.286, 8.563, 7.816], [1.901, 3.538, 7.465], [1.527, 1.869, 10.692], [8.443, 0.675, 10.425], [2.012, 4.32, 8.847], [9.63, 0.099, 9.446], [2.75, 9.526, 9.559], [4.008, 9.13, 7.305], [3.59, 4.698, 9.009], [6.119, 5.39, 7.657], [0.86, 5.498, 8.726], [6.931, 9.634, 14.775], [7.109, 9.703, 20.123], [3.455, 10.267, 8.3], [8.167, 2.984, 11.807], [3.154, 9.319, 11.129], [6.698, 5.622, 6.105], [3.082, 10.198, 5.143], [0.549, 0.747, 9.994], [2.336, 0.606, 7.477], [7.219, 8.425, 19.086], [7.866, 4.524, 5.758], [0.921, 2.136, 12.175], [9.377, 0.523, 6.312], [7.292, 7.122, 5.75], [1.704, 3.716, 5.863], [3.676, 7.601, 5.01], [1.979, 0.696, 5.882], [2.089, 9.899, 12.184], [5.875, 7.26, 12.023], [3.804, 6.419, 7.189], [4.608, 0.813, 8.823], [3.448, 5.133, 13.502], [6.007, 1.775, 10.893], [8.884, 2.026, 5.859], [8.414, 7.812, 8.727], [9.402, 3.874, 7.768], [4.685, 5.792, 8.38], [0.396, 0.261, 5.734], [1.431, 3.321, 9.966], [2.23, 4.091, 13.35], [2.661, 4.949, 5.3], [9.754, 5.168, 8.673], [0.123, 4.007, 5.501], [10.325, 4.572, 12.241], [7.524, 1.508, 11.49], [4.04, 5.381, 12.006], [7.735, 7.348, 10.125], [7.172, 8.71, 6.182], [8.836, 4.474, 11.605], [3.149, 1.658, 10.752], [8.358, 9.813, 5.813], [4.127, 9.036, 5.688], [3.829, 6.07, 5.606], [2.122, 2.226, 5.306], [4.565, 6.73, 11.273], [4.637, 1.03, 10.458], [5.762, 9.239, 5.516], [9.527, 8.96, 9.221], [10.384, 3.22, 14.337], [5.853, 5.092, 16.057], [9.315, 10.2, 18.296], [3.771, 9.449, 22.456], [0.269, 5.568, 23.936], [2.018, 1.612, 23.559], [3.741, 8.456, 18.478], [7.266, 4.205, 22.466], [5.447, 5.571, 19.689], [2.019, 6.865, 23.564], [9.009, 5.615, 21.984], [7.271, 8.013, 23.99], [9.006, 0.364, 21.973], [0.268, 8.01, 23.986], [3.763, 1.75, 19.954], [0.268, 4.202, 22.461], [7.276, 1.74, 20.42], [5.825, 7.598, 19.257], [4.025, 3.013, 16.51], [5.521, 8.334, 22.175], [7.292, 4.891, 20.327], [2.018, 5.614, 21.98], [0.44, 6.912, 19.584], [10.46, 8.643, 18.544], [7.266, 2.76, 23.988], [7.268, 9.451, 22.456], [9.015, 3.088, 22.172], [9.069, 5.704, 19.794], [9.018, 8.335, 22.172], [0.267, 9.45, 22.457], [7.263, 0.318, 23.93], [0.166, 4.423, 20.316], [2.115, 10.4, 14.102], [2.046, 1.896, 18.282], [9.014, 1.614, 23.558], [5.517, 3.088, 22.174], [2.025, 0.509, 19.798], [5.52, 5.617, 21.982], [3.131, 0.418, 15.992], [3.5, 6.898, 19.671], [0.341, 3.066, 18.461], [8.771, 2.511, 18.635], [3.77, 0.315, 23.929], [2.02, 3.085, 22.169], [0.269, 2.758, 23.981], [9.022, 0.784, 19.916], [5.516, 0.365, 21.97], [3.769, 8.009, 23.986], [4.841, 5.2, 17.798], [2.019, 8.335, 22.172], [4.955, 9.382, 17.096], [5.52, 6.864, 23.569], [6.396, 1.004, 18.004], [3.614, 3.231, 18.446], [5.516, 1.611, 23.559], [0.308, 1.738, 20.037], [3.766, 4.464, 20.3], [0.26, 0.317, 23.929], [5.572, 0.886, 19.982], [6.876, 3.441, 16.77], [1.954, 5.684, 19.908], [0.243, 9.698, 20.373], [3.133, 1.681, 13.864], [5.604, 1.366, 14.939], [7.265, 5.568, 23.946], [9.017, 6.865, 23.568], [3.765, 2.757, 23.988], [3.769, 4.201, 22.463], [2.015, 0.362, 21.976], [1.899, 9.413, 18.436], [3.768, 5.567, 23.938], [3.898, 9.756, 20.14], [7.509, 9.545, 13.249], [1.27, 8.665, 15.067], [7.547, 5.994, 18.023], [8.108, 8.388, 12.561], [5.863, 7.179, 15.822], [3.014, 7.461, 16.857], [0.224, 0.507, 14.48], [2.695, 7.81, 15.183], [6.995, 0.834, 14.499], [7.372, 8.752, 17.48], [7.39, 0.599, 12.861], [7.044, 2.554, 18.185], [2.676, 6.406, 14.151], [9.773, 4.846, 17.893], [8.605, 7.717, 19.556], [8.8, 5.94, 16.881], [4.01, 1.681, 15.338], [7.942, 5.499, 15.497], [3.696, 8.934, 14.44], [9.888, 1.788, 15.202], [8.244, 1.5, 15.218], [1.956, 4.439, 18.339], [4.599, 10.101, 11.252], [6.235, 8.781, 16.16], [9.713, 7.392, 16.967]]}, "structure_after_r2SCAN": {"cell_angstrom": [10.5, 10.5, 29.0], "elements": "O O Si O O O O Si O O O Si O O O Si O Si Si O O O O O O O Si O Si Si O O O Si O O Si O Si O Si O O O O Si O O Si O Si O O O O Si O O Si O O Si Si O O Si Si O Si Si O O O Hf O Hf O Hf Hf Hf Hf Hf O O O O O Hf O O O O O O O Hf O Hf O Hf O Hf O O Hf O Hf O Hf O O O Hf O O O O Hf O O O O O Hf O Hf Hf O O O Hf O Hf O O O O Hf O Hf O O O O Be O O O O O O V Be O O V O O O V V O O V O O O V O", "tags": "0111011001111001111101001101100101010000011001100000110001111011000011011112221212222212111212112221222111221211112221221212112112111111222221211111111111111111111111111", "positions_angstrom": [[8.967, 6.445, 8.052], [5.747, 3.173, 19.06], [0.852, 3.489, 12.978], [5.031, 6.649, 9.685], [9.405, 0.626, 7.938], [8.004, 5.675, 12.194], [9.098, 4.759, 10.06], [9.169, 3.607, 6.183], [5.308, 5.463, 5.225], [4.796, 4.672, 14.441], [10.55, 2.072, 16.728], [7.54, 7.179, 11.726], [3.405, 7.728, 11.418], [7.286, 8.563, 7.816], [1.901, 3.538, 7.465], [1.556, 1.847, 10.665], [8.475, 0.676, 10.417], [2.013, 4.324, 8.842], [9.652, 0.09, 9.433], [2.774, 9.509, 9.564], [4.008, 9.13, 7.305], [3.587, 4.712, 9.018], [6.119, 5.39, 7.657], [0.86, 5.498, 8.726], [7.039, 9.614, 14.754], [7.192, 9.674, 20.059], [3.455, 10.267, 8.3], [8.205, 2.977, 11.816], [3.21, 9.289, 11.119], [6.698, 5.622, 6.105], [3.082, 10.198, 5.143], [0.579, 0.722, 9.978], [2.336, 0.606, 7.477], [7.309, 8.397, 19.024], [7.866, 4.524, 5.758], [0.959, 2.095, 12.158], [9.377, 0.523, 6.312], [7.292, 7.122, 5.75], [1.704, 3.716, 5.863], [3.676, 7.601, 5.01], [1.979, 0.696, 5.882], [2.158, 9.854, 12.193], [5.94, 7.242, 12.033], [3.804, 6.419, 7.189], [4.608, 0.813, 8.823], [3.564, 5.056, 13.443], [6.038, 1.769, 10.892], [8.884, 2.026, 5.859], [8.414, 7.812, 8.727], [9.402, 3.874, 7.768], [4.685, 5.792, 8.38], [0.396, 0.261, 5.734], [1.458, 3.305, 9.962], [2.329, 4.033, 13.286], [2.661, 4.949, 5.3], [9.754, 5.168, 8.673], [0.123, 4.007, 5.501], [10.381, 4.535, 12.241], [7.561, 1.508, 11.474], [4.146, 5.338, 11.958], [7.76, 7.34, 10.131], [7.172, 8.71, 6.182], [8.887, 4.459, 11.609], [3.177, 1.637, 10.763], [8.358, 9.813, 5.813], [4.127, 9.036, 5.688], [3.829, 6.07, 5.606], [2.122, 2.226, 5.306], [4.641, 6.716, 11.258], [4.667, 1.022, 10.452], [5.762, 9.239, 5.516], [9.533, 8.955, 9.217], [10.53, 3.189, 14.35], [5.951, 5.054, 15.994], [9.403, 10.179, 18.233], [3.844, 9.438, 22.388], [0.343, 5.556, 23.868], [2.091, 1.601, 23.492], [3.817, 8.431, 18.421], [7.34, 4.194, 22.398], [5.525, 5.55, 19.623], [2.092, 6.853, 23.496], [9.082, 5.604, 21.916], [7.344, 8.002, 23.923], [9.08, 0.353, 21.905], [0.342, 7.999, 23.919], [3.83, 1.735, 19.901], [0.342, 4.19, 22.394], [7.344, 1.715, 20.353], [5.924, 7.563, 19.201], [4.1, 2.983, 16.454], [5.595, 8.323, 22.107], [7.376, 4.873, 20.256], [2.091, 5.603, 21.913], [0.523, 6.895, 19.508], [10.545, 8.621, 18.463], [7.34, 2.749, 23.921], [7.342, 9.44, 22.388], [9.088, 3.077, 22.104], [9.154, 5.688, 19.718], [9.091, 8.323, 22.104], [0.341, 9.439, 22.39], [7.336, 0.307, 23.862], [0.253, 4.411, 20.257], [2.206, 10.343, 14.097], [2.126, 1.877, 18.22], [9.088, 1.603, 23.49], [5.59, 3.077, 22.107], [2.099, 0.494, 19.725], [5.593, 5.606, 21.915], [3.22, 0.389, 15.951], [3.589, 6.875, 19.612], [0.427, 3.056, 18.421], [8.859, 2.509, 18.616], [3.843, 0.304, 23.861], [2.094, 3.074, 22.102], [0.342, 2.747, 23.914], [9.107, 0.763, 19.85], [5.589, 0.354, 21.903], [3.842, 7.998, 23.919], [4.933, 5.161, 17.736], [2.092, 8.324, 22.104], [5.05, 9.358, 17.055], [5.594, 6.853, 23.501], [6.497, 0.974, 17.959], [3.69, 3.216, 18.385], [5.59, 1.6, 23.491], [0.394, 1.72, 19.989], [3.838, 4.446, 20.239], [0.334, 0.306, 23.861], [5.639, 0.865, 19.92], [6.962, 3.424, 16.756], [2.034, 5.672, 19.843], [0.313, 9.678, 20.305], [3.23, 1.616, 13.809], [5.702, 1.33, 14.932], [7.339, 5.557, 23.878], [9.091, 6.854, 23.5], [3.839, 2.746, 23.921], [3.842, 4.19, 22.395], [2.089, 0.351, 21.908], [1.986, 9.386, 18.375], [3.842, 5.556, 23.87], [3.978, 9.741, 20.077], [7.604, 9.54, 13.221], [1.375, 8.585, 15.029], [7.648, 5.984, 17.943], [8.192, 8.369, 12.556], [5.953, 7.146, 15.778], [3.13, 7.406, 16.812], [0.32, 0.455, 14.498], [2.807, 7.74, 15.138], [7.088, 0.812, 14.47], [7.47, 8.714, 17.422], [7.444, 0.584, 12.839], [7.131, 2.526, 18.168], [2.818, 6.332, 14.123], [9.862, 4.827, 17.832], [8.691, 7.693, 19.504], [8.893, 5.914, 16.798], [4.099, 1.654, 15.284], [8.024, 5.465, 15.421], [3.802, 8.881, 14.411], [9.987, 1.754, 15.181], [8.336, 1.505, 15.158], [2.041, 4.424, 18.282], [4.647, 10.084, 11.233], [6.323, 8.751, 16.116], [9.811, 7.363, 16.901]]}, "run_times": ["melt and quench of 2 cells with the learned potential PET-MAD, 64 runs (169 atoms): 3,076 to 5,686 s each on 4 vCPUs (AMD EPYC, Intel Xeon).", "r²SCAN relaxation, 127 runs (169 atoms): 107 to 1,197 s each on 16 vCPUs (AMD EPYC, Intel Xeon).", "HSE06 single point, 4 runs (169 atoms): 589 to 665 s each on 16 vCPUs (AMD EPYC)."]}